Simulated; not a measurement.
{"formula": "Fr2NaCeF6", "space_group": "Fm-3m", "property": "magnetic ground state among collinear orders", "method": {"name": "r²SCAN+U (U = 1 eV on Ce)", "program": "dft", "known_error": "On oxides and halides of Ce and uranium we have tested it on only two measured magnets, which are too few to give its error."}, "notes": ["The moments are spins alone, and a site's is that within a sphere whose radius is about 0.4 of its atom's shortest bond.", "The values with spin–orbit coupling rest on a further run, with no atom moved and the spins started along c. All the others leave it out. A small change in Ce's spin doesn't show that the coupling matters little.", "Nearly all the compounds of Fr from which the hull is built are copies of like elements' compounds, so a missing competing phase is likelier than usual.", "In our tests on UO₂, CeO₂ and CeF₃, the gap in r²SCAN+U was about 1 to 3 eV too narrow (against the measured gaps in Chen and Kaltsoyannis, J. Phys. Chem. C 126, 11426, 2022; Lukens et al., Chemical Science, 2023; and Itoh et al., Journal of Luminescence, 2009)."], "caution": "Some of these results are doubtful; see the notes after them.", "structure": {"cell": {"a": 9.305}, "sites": [["Fr", "8c", 0.25, 0.25, 0.25], ["Na", "4a", 0, 0, 0], ["Ce", "4b", 0.5, 0.5, 0.5], ["F", "24e", 0.2526, 0, 0]], "relaxed_in": "r²SCAN+U (U = 1 eV on Ce)", "starting_structure": "a guess, made by putting other elements into another crystal's structure, with its cell estimated from like compounds, by learned potentials and a fit to DFT's volumes"}, "values": {"magnetic_order": "ferromagnetic", "kind_of_order_is_decided_in_this_method": false, "net_moment_μB_per_formula_unit": 1.0, "magnetisation_T": 0.058, "site_moments_μB": {"Ce": 0.93}, "with_spin_orbit": {"sizes_of_spin_moments_μB": {"Ce": 0.93}, "net_spin_moment_μB_per_formula_unit": 0.99}, "without_it_on_the_same_k_points": {"sizes_of_spin_moments_μB": {"Ce": 0.93}, "net_spin_moment_μB_per_formula_unit": 1.0}, "list_of_orders": [{"order": "spins opposed in 2/3 of the Ce–Ce pairs at 6.58 Å", "energy_meV_per_magnetic_atom": -0.2}, {"order": "parallel spins", "energy_meV_per_magnetic_atom": 0}, {"order": "spins opposed in half of the Ce–Ce pairs at 6.58 Å", "energy_meV_per_magnetic_atom": 0.0}, {"order": "no moments", "energy_meV_per_magnetic_atom": 966}]}, "ground_state": {"method": "r²SCAN+U", "program": "dft", "energy_above_hull_meV_per_atom": 0}, "notes_on_the_results": {"notes": ["By their coarse meshes of k-points, the list's energies can be several meV off.", "The lowest orders that were compared lie within 1 meV per magnetic atom of each other, so in this method the crystal would order only below about 10 K, if at all, unless other pairs of spins couple more strongly.", "The magnetic order is undecided, since the lowest states are too close to rank with confidence. One of them has opposed spins and no net moment, and the values are for another.", "This is the lowest state found from four collinear starts. The list's distances and energies, per Ce, are from rougher runs with fewer k-points, on the structure relaxed from parallel spins. With the full k-points, and relaxed only where that promised a gain, the best other state lies within 0.1 meV per Ce of it. In the list, the state at +966 is a metal.", "The electrons with a U may settle in several states, and this is the lowest that a search found in this cell. The moment on Ce is the spin alone, without the orbital moment, which opposes the spin and is usually larger. A run that starts from free atoms' orbitals, with high parallel spins, ends instead in a metal. That lies 83 meV per atom above the lowest state that a search of the orbitals finds, with both on a starting guess that a learned potential had relaxed and DFT hadn't."]}}